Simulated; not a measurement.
{"fragment": "Al(C2H5)3", "formula": "AlC6H15", "covered_by": "F*, 10 in the cell, or 9.8 a nm²", "face": "IrAl(110)", "about": "Part of a network of reactions for the thermal atomic layer deposition of IrAl on itself. The slab was cut from the crystal at rev-vdW-DF2's lattice (a = 3.006 Å), and is 6.5 Å thick, with its lowest 50% of atoms held and Al and Ir outermost. In rev-vdW-DF2 it had the lowest surface energy, by only 1 to 3%, of 8 endings of 5 low-index faces that aren't polar, each in its smallest cell, at chemical potentials midway between those of the film's equilibria with its two neighbouring solids. In rev-vdW-DF2's tests of this slab with Cl, CO and an adatom, a finer k-mesh than the energies' moved an energy of adsorption by up to 0.04 eV (2.2%), a wider cell (where the site was the same) by 0.02 eV (1.0%), and more held layers by 0.08 eV (4.1%), where the percentages are of those energies' mean size.", "method": "Plane-wave PAW DFT in our DFT code. rev-vdW-DF2 made the structures and vibrations, from starts that learned potentials proposed, and r²SCAN+rVV10, optB88-vdW and RPBE are single points on those structures. optB88-vdW is close kin to rev-vdW-DF2, so their agreement shows little. RPBE has no dispersion, so it binds large fragments too weakly, to the slab and to each other. A star marks what is adsorbed. Energies are electronic, with no zero-point energy unless they say so. PET-MAD ran with D3 dispersion. The slab is Al32Ir32, with its lowest 32 atoms held, in a cell of 1.02 nm² by 25 Å, with a dipole correction. Its k-mesh is 2×2 shifted for structures and 3×3 for energies, which are extrapolated from a Gaussian smearing of 0.2 eV. Each energy had a search for lower electronic states. rev-vdW-DF2's also tested for a magnet, and the other methods have spin only where it found one. In a bond or a structure the slab's atoms are marked (s) and the layer's (l), and z is from the slab's highest atom under the layer alone. Atoms count as bonded within 1.22 times the sum of their covalent radii plus 0.1 Å, and hollows of different stacking aren't told apart. Wavenumbers are with the slab held still, so by the reduced mass the stretch of a bond to one of its atoms is too low, by up to about half where that atom is much the lighter. The layer is held still too, so the stretch of a heavy atom's bond to one of its light atoms can be several times too low. The layer's copies are spectators, and whatever the equation names is added to them. Every structure has that same count, which stay whole on the slab but are arranged anew, and its energy is taken against the layer alone, as its own search arranged it, which needn't be the lowest way. What is added can squeeze the spectators into the rest of a small cell, which can cost more than on a wide face at this coverage. Only a metal atom that is added, bare or in a complex, may bond to spectators, and not if one of its ligands is their like. Any other bond to one counts as another species, and so as another step. Whether such a layer would form, or last at a process's temperature, isn't tested here.", "the_layer_alone_in_rev-vdW-DF2": {"copies_by_their_bonds": {"F to 1 Al": 4, "F to 2 Al and 1 Ir": 2, "F to 1 Al and 1 Ir": 2, "F to 2 Al": 2}, "it_rebuilds_the_face": "It moves atoms of the slab by up to about 1.5 Å."}, "known_errors": ["Against 9 binding energies of H, O and small molecules on Ru, Rh and Ir, derived from measurements, the mean absolute error was 0.33 eV (29% of the mean size) in rev-vdW-DF2, 0.49 (43%) in r²SCAN+rVV10, 0.33 (29%) in optB88-vdW and 0.29 (25%) in RPBE. In rev-vdW-DF2, all of them were too strong. RPBE's error is mostly that of NH₃ and two alkanes, which it binds too weakly or not at all. In rev-vdW-DF2, 7 differences between them of over 0.2 eV (0.61 on average) were 25% off, and 100% had the right sign. So rev-vdW-DF2 missed our pass mark (0.2 eV and 25%, with differences under 50% off and 85% right in sign). Trends between faces are barely tested. No measured case had a halogen, a precursor or a large ligand, or was on Mo or a compound.", "In all 26 whole reactions that were checked against tabulated enthalpies (of metal halides, carbonyls and RuO₄), all four methods put the way from the gaseous precursor to the film too far uphill, by a mean 1.6 to 1.9 eV a molecule (47% to 57% of the mean size). Their spread doesn't show this error, and how it's shared among the steps is unknown.", "That check is of clean faces. Among spectators only two values were checked, water's binding among O on Ru and CO's barrier to burning among O on Rh (with 0.44 of a layer, against the measured 0.5), and the mean absolute error was 0.18 eV (20% of the mean size) in rev-vdW-DF2, 0.33 (37%) in r²SCAN+rVV10, 0.18 (21%) in optB88-vdW and 0.27 (30%) in RPBE. These are too few for a pass.", "A lower arrangement may exist. A fragment that is no step's reactant has seldom had such a start.", "Of 161 random states and tops on covered faces, a search twice as long from another seed found one lower by over 0.1 eV for 29 (18%), by 1.12 eV at most, and only a higher one for 25. It found one for 1 of the 2 that had none.", "In 14 random cases with no spin in the narrower cells, VASP's r²SCAN+rVV10 gave the saddles' heights over their two ends within 0.008 eV of this program's on average (1.0% of their mean size), and 0.04 eV at worst."], "search": "The learned potential PET-MAD relaxed 112 starts, and then 96 changes to the lowest. The starts brought the free molecule down onto the layer or into a hole in it, or took its poses from the clean face, so a lower form may lie behind a barrier. One more had DFT's state on the clean face, held while the spectators settled. Some were set aside, as it broke up (34 starts); one of the slab's atoms left its site (1 start). Another learned potential relaxed the lowest again. DFT relaxed 9 of the proposed structures. The given state is from one that was taken from the path of a step.", "reaction": "Al(C2H5)3(g) → Al(C2H5)3*", "its_energy_eV": {"covered": {"rev-vdW-DF2": -2.34, "r²SCAN+rVV10": -3.12, "optB88-vdW": -2.23, "RPBE": -0.15, "range": "2.97 eV, 152% of their mean size (0.89 eV without RPBE)", "signs": "agree"}}, "in_rev-vdW-DF2": {"bonded": "Al to 1 Al and 2 Ir; C to 1 Ir (×2); Al to a spectator's F", "bonds_to_the_slab_Å": {"Al1–Ir(s)": [2.58, 3.0], "Al1–Al(s)": [2.74], "C2–Ir(s)": [2.28], "C16–Ir(s)": [2.27]}, "own_bonds_Å": {"Al1–C2": 2.38, "C2–C5": 1.53, "Al1–C9": 1.98, "C9–C12": 1.54, "Al1–C16": 2.31, "C16–C19": 1.54}, "bader_charge_e": 1.14, "bader_charges_e": {"Al1": 2.29, "C2": -0.3, "C5": 0.02, "C9": -0.63, "C12": 0.03, "C16": -0.4, "C19": 0.01}, "work_function_eV": {"the_layer_alone": 6.72, "with_it": 5.55}, "wavenumbers_cm-1": "72 83 104 110 139 148 153 182 185 213 241 247 267 278 316 341 352 366 402 404 579 619 651 698 871 924 931 949 954 960 964 987 1006 1168 1181 1187 1190 1205 1228 1359 1366 1378 1393 1395 1421 1431 1442 1447 1451 1463 1487 2856 2861 2874 2921 2930 2944 2947 2961 2980 2987 3005 3011 3013 3036 3057", "to_the_nearest_spectators_Å": ["Al1–F(l) 1.80", "H3–F(l) 2.04", "H3–F(l) 2.19"], "structure_Å": "Al1 0.00 0.00 0.87; C2 2.29 0.66 0.76; H3 3.30 0.24 0.70; H4 1.93 -0.07 1.51; C5 2.37 2.04 1.40; H6 1.39 2.51 1.56; H7 2.88 1.97 2.38; H8 2.97 2.73 0.78; C9 -0.20 0.54 2.76; H10 -0.35 1.64 2.70; H11 0.70 0.39 3.37; C12 -1.43 -0.06 3.46; H13 -1.59 0.39 4.45; H14 -1.32 -1.15 3.62; H15 -2.35 0.11 2.88; C16 -0.55 -2.24 0.93; H17 -1.28 -1.55 1.42; H18 -1.18 -3.14 0.92; C19 0.64 -2.53 1.88; H20 1.16 -1.63 2.24; H21 0.26 -3.04 2.78; H22 1.40 -3.17 1.43; Al(s) -1.37 0.47 -1.46; Ir(s) 1.30 0.54 -1.29; Ir(s) -0.36 -2.03 -1.31; F(l) -1.60 0.61 0.33; F(l) 4.99 0.98 -0.17; F(l) 3.24 -1.89 0.22"}, "notes": ["So that value says nothing of the layer's effect, and isn't given."], "doubts": ["Some of these results are doubtful; see the notes after them."], "notes_on_the_results": {"doubts": ["Al(C2H5)3*, with the layer, moves an atom of the slab by about 1.99 Å, so it doesn't simply lie on the face as that was cut.", "In rev-vdW-DF2 3 of 9 starts of Al(C2H5)3* didn't stay as they were. The lowest of those became Al(C2H5)* + CH3CH2CH2CH3*, 2.52 eV below the given state, which may be short-lived.", "On PET-MAD 35 of 112 starts of Al(C2H5)3* broke up, so it may split where it reaches the slab, as most of those starts put it in a ready hole in the layer. Its state is only the lowest that stayed whole."]}, "run_times": ["a search for a fragment's layers with the learned potential PET-MAD (84 atoms): 1,885 s on 16 vCPUs (AMD EPYC).", "anneals by molecular dynamics, and relaxations with a learned potential, and not DFT (74 atoms): 93 s on one shared H100.", "relaxations with a learned potential, and not DFT, 2 runs (74 to 96 atoms): 2 to 3 s each on one shared H100.", "rev-vdW-DF2 relaxation of a slab in our DFT code, 14 runs (74 to 96 atoms): 43 to 433 s each on 16 vCPUs (AMD EPYC, Intel Xeon).", "rev-vdW-DF2 single point on a slab in our DFT code, with a search for lower electronic states, 7 runs (74 to 96 atoms): 24 to 1,304 s each on 16 vCPUs (AMD EPYC, Intel Xeon).", "a search for a fragment's poses with the learned potential PET-MAD (86 atoms): 1,029 s on 16 vCPUs (AMD EPYC).", "a search for a fragment's poses among spectators with the learned potential PET-MAD (96 atoms): 2,031 s on 16 vCPUs (AMD EPYC).", "a search for spectators' places around a held fragment with the learned potential PET-MAD (96 atoms): 268 s on 16 vCPUs (Intel Xeon).", "r²SCAN+rVV10 single point on a slab in our DFT code, with a search for lower electronic states, 4 runs (74 to 96 atoms): 118 to 437 s each on 16 vCPUs (AMD EPYC, Intel Xeon).", "optB88-vdW single point on a slab in our DFT code, with a search for lower electronic states, 4 runs (74 to 96 atoms): 34 to 103 s each on 16 vCPUs (AMD EPYC, Intel Xeon).", "RPBE single point on a slab in our DFT code, with a search for lower electronic states, 4 runs (74 to 96 atoms): 48 to 162 s each on 16 vCPUs (Intel Xeon).", "rev-vdW-DF2 force constants of an adsorbate by finite differences in our DFT code, 4 runs (96 atoms): 339 to 1,124 s each on 16 vCPUs (AMD EPYC, Intel Xeon).", "rev-vdW-DF2 relaxation with a molecule's height held in our DFT code, with the learned potential PET-MAD choosing the steps, 2 runs (96 atoms): 67 to 237 s each on 16 vCPUs (AMD EPYC)."]}